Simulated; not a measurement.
{"formula": "Sc2Zn2Ga", "space_group": "P4/mbm", "property": "plasma frequency and Fermi velocity", "method": {"name": "r²SCAN", "program": "The DFT code and BoltzTraP2 26.3.1", "known_error": "In our tests on 28 metals, its plasma frequencies missed the measured ones by 13% in the median and were mostly too high, most of all in the magnets Fe and FeSn, at 1.7 and 2.6 times the measured."}, "notes": ["BoltzTraP2 interpolated the bands from 4950 irreducible k-points. The sums over the Fermi surface are at 300 K, without spin–orbit coupling. The plasma frequency is Drude's, unscreened. All electrons are taken to have one mean free path λ, which isn't calculated. Correlations that make electrons heavier are left out."], "structure": {"cell": {"a": 6.568, "c": 4.205}, "sites": [["Sc", "4g", 0.171, 0.671, 0], ["Zn", "4h", 0.3695, 0.8695, 0.5], ["Ga", "2b", 0, 0, 0.5]], "relaxed_in": "r²SCAN", "starting_structure": "a calculated one from the Alexandria database"}, "values": {"plasma_frequency_eV": 3.99, "rms_fermi_velocity_1e5_m_per_s": 4.39, "resistivity_times_mean_free_path_1e-16_ohm_m2": 14.5, "lowest_plasma_frequency_eV": 3.79, "highest_plasma_frequency_eV": 4.08, "resistivity_times_mean_free_path_along_best_axis_1e-16_ohm_m2": 13.2, "resistivity_times_mean_free_path_along_worst_axis_1e-16_ohm_m2": 15.3}, "ground_state": {"method": "r²SCAN", "program": "dft", "energy_above_hull_meV_per_atom": 82, "magnetic_order": "none"}, "notes_on_the_results": {"notes": ["The plasma frequency is 4.08 eV in the ab plane and 3.79 along c, with a root mean square of 3.99. On their own k-mesh, these sums have 0.57 states per eV and atom at the Fermi level.", "The resistivity times λ is 15.3 × 10⁻¹⁶ Ω m² in the ab plane and 13.2 along c, with a harmonic mean of 14.5."]}, "run_times": {"this_property": ["r²SCAN single point with band energies (10 atoms, 250 k-points, bands at 54 k-points): 25 s on 4 vCPUs (Intel Xeon).", "r²SCAN single point with band energies, 13 runs (10 atoms, 250 k-points): from 9 s (bands at 120 k-points) to 64 s (bands at 1,650 k-points) on 16 vCPUs, summing to 5.7 min.", "BoltzTraP2, band interpolation and Boltzmann transport, 5 runs (10 atoms, 9 bands): from 3 s (120 irreducible k-points) to 23 s (1,864 irreducible k-points) on 4 vCPUs (AMD EPYC), summing to 41 s.", "BoltzTraP2, band interpolation and Boltzmann transport (10 atoms, 9 bands, 4,950 irreducible k-points): 2.0 min on 32 vCPUs (AMD EPYC).", "Together these used 2.7 vCPU-hours."]}}